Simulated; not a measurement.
{"formula": "Hf2TiNi4Ge4", "space_group": "Immm", "property": "optical response and colour of a metal", "method": {"name": "r²SCAN", "program": "dft", "known_error": "In our tests on 21 metals, its reflectance near 633 nm missed the measured one by 4 percentage points in the median, but by 19 to 28 in copper, TiN and AuAl₂, and in an earlier test by 38 in VN."}, "notes": ["The spectrum is that of independent particles, without local fields or spin–orbit coupling. The free electrons' damping isn't calculated, but taken as 0.1 eV. The transitions between bands are smeared by 0.1 eV, and their lifetimes, which would smooth peaks and dips, are left out.", "A reflectance is a flat surface's at normal incidence, and the colour is that of its mirror reflection in daylight. They and ε are means over polarisations. The film is free-standing and has that mean ε, and the sunlight is AM1.5G. The sphere is far smaller than the wavelength, and a value for a range is a mean over photon energy.", "The lowest plasmon is taken as the first energy at which ε₁ rises through zero with an ε₂ under 2, or under 5 if that zero is sharp. The strongest peak of energy loss can lie far higher. Over 8 eV ε₁ often grazes zero, so the plasmon can be many eV wide, and another zero could have counted. Its energy hasn't been tested against measurement."], "values": {"unscreened_plasma_energy_of_free_electrons_eV": 2.02, "least_unscreened_plasma_energy_over_polarisations_eV": 1.37, "polarisation_of_plasmon_and_onset": "along a", "lowest_plasmon_eV": 18.36, "interband_onset_eV": null, "reflectance_percent": {"450 nm": 46, "550 nm": 49, "633 nm": 52, "650 nm": 52}, "permittivity_at_633_nm": {"ε1": 4.8, "ε2": 22}, "interband_ε2": {"0.5 eV": 52, "0.75 eV": 37, "1 eV": 33, "1.25 eV": 30, "1.5 eV": 23, "2 eV": 22, "3 eV": 13, "5 eV": 11}, "colour_CIELAB": {"L*": 76, "a*": 2, "b*": 5, "C*": 5}, "sunlight_absorbed_by_an_opaque_piece_percent": 48, "daylight_through_a_10_nm_film_percent": 25, "width_of_hyperbolic_range_eV": 0.0, "absorption_of_a_small_sphere_in_water_um2_per_um3": {"400 to 700 nm": 14, "700 to 1350 nm": 4.7}, "mean_interband_ε2_from_800_to_2500_nm": 34}, "structure": {"cell": {"a": 3.88, "b": 6.411, "c": 12.73}, "sites": [["Hf", "4i", 0, 0, 0.3721], ["Ti", "2b", 0, 0.5, 0.5], ["Ni", "8l", 0, 0.2013, 0.1785], ["Ge", "4g", 0, 0.2933, 0], ["Ge", "4j", 0.5, 0, 0.2087]], "relaxed_in": "r²SCAN", "starting_structure": "a calculated one from the Open Quantum Materials Database"}, "ground_state": {"method": "r²SCAN", "program": "dft", "energy_above_hull_meV_per_atom": 36, "magnetic_order": "none"}, "notes_on_the_results": {"notes": ["The free electrons' plasma energy is 2.02 eV (2.4 along a, 2.1 along b and 1.4 along c). The plasmon is given for light polarised along a, where the crystal conducts best. That polarisation's ε₁ first rises through zero at 0.33 eV, but with an ε₂ of 56 that is too damped to count as a plasmon. The lowest zero that is sharp, or has little loss, is the plasmon at 18.36 eV.", "For light polarised along a, the ε₂ of the transitions between bands is already over 1 at 0.3 eV, the lowest energy that is looked at, so no onset is given. A clear window, in which it stays under 1 just above the plasmon, is looked for only where the plasmon lies under 5 eV.", "At 633 nm, depending on the polarisation, it reflects 54% along a, 52% along b and 50% along c, a contrast of 4 points.", "The absorption of a small sphere of it in water has no strong, clear peak between 0.5 and 5 eV, but rises to 43 μm² per μm³ by 5 eV. The sphere's plasmon needs ε₁ near −3.5 and a small ε₂.", "From 5.31 eV to 5.70 eV, ε₁ is negative for one polarisation and positive for another, and that is the widest of several such stretches. But to count as hyperbolic it has to be larger in size than ε₂ in both, and no such range is 0.05 eV wide. Within that stretch it comes nearest at 5.60 eV, where ε is −0.57 + 10i along a, 0.40 + 11i along b and 0.61 + 11i along c."]}, "run_times": {"this_property": ["r²SCAN single point with independent-particle optics (11 atoms, 432 k-points, 181 bands, k·p interpolation between the k-points): 4.2 min on 4 vCPUs (AMD EPYC)."]}}